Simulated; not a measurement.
{"formula": "TiVMo2O6", "space_group": "R3", "property": "spontaneous polarisation and its reversal", "method": {"name": "r²SCAN+U (U = 1.4 eV on Ti, 1 eV on V and 2.7 eV on Mo), with a search for a non-polar structure from which the Berry phase could be followed, at 0 K", "program": "Our DFT code, with our own scripts for that search", "known_error": "In our tests on eight crystals a second program repeated the reference's energy within about 4 meV per atom, but those references all had sound paths to their crystals, and lay less than 200 meV per atom above them."}, "notes": ["The reference was relaxed with its symmetry held, and is given with its own axes, origin and order of sites.", "The search went on to far references, which take a large shear, or a shift of over 1.2 Å for some atom or 0.56 Å as a root mean square.", "Of five far references that were found, DFT was given only the two that a learned potential, PET-OMat, chose after relaxing each itself. No value here is the potential's.", "References were sought only in the crystal's primitive cell. An antipolar order that needs a larger cell wasn't tried, and could lie far lower, even below the crystal.", "The remaining notes are on the crystal's structure and ground state.", "In r²SCAN+U, our DFT code puts Mo₂O₃, of which our lists have no measured sample, 0.2 eV per Mo below a mixture of Mo and MoO₂, with the metal at its fitted energy. VASP, whose U acts on other orbitals, puts it 0.1 eV above. So the energy of a reaction in which trivalent Mo changes its valence is unsure by a few tenths of an eV per Mo, which can bear on the energy above the hull.", "The gap in r²SCAN+U may be too narrow, but a U on Mo or W can also open a gap in a crystal that is really a metal.", "r²SCAN+U can choose the wrong magnetic order, or give one to a crystal that really has none."], "caution": "Some of these results are doubtful; see the notes after them.", "values": {"spontaneous_polarisation_μC_per_cm2": null, "switching_barrier_upper_bound_meV_per_atom": null, "polar_well_depth_upper_bound_meV_per_atom": null, "ideal_switching_field_upper_bound_MV_per_cm": null, "reference_energy_above_the_crystal_meV_per_atom": 250, "reference_structure": {"space_group": "R32", "cell": {"a": 5.456, "c": 13.799}, "sites": [["Ti", "3a", 0, 0, 0], ["V", "3b", 0, 0, 0.5], ["Mo", "6c", 0, 0, 0.2486], ["O", "9d", 0.3474, 0, 0], ["O", "9e", 0.6572, 0, 0.5]]}}, "structure": {"cell": {"a": 5.219, "c": 14.349}, "sites": [["Ti", "3a", 0, 0, 0], ["V", "3a", 0, 0, 0.4951], ["Mo", "3a", 0, 0, 0.3002], ["Mo", "3a", 0, 0, 0.8021], ["O", "9b", 0.0279, 0.3353, 0.0626], ["O", "9b", 0.0438, 0.6806, 0.5689]], "relaxed_in": "r²SCAN+U (U = 1.4 eV on Ti, 1 eV on V and 2.7 eV on Mo)", "starting_structure": "a calculated one from the Alexandria database"}, "ground_state": {"method": "r²SCAN+U", "program": "our DFT code", "energy_above_hull_meV_per_atom": 30, "magnetic_order": "ferrimagnetic"}, "notes_on_the_results": {"notes": ["No polarisation or barrier is given. The reference is a non-polar structure halfway to the reversed crystal, but its moments aren't the crystal's. Each atom is taken straight to a nearby place of its kind in the reversed copy, so routes on which a group turns far, and most on which layers slide, aren't tried.", "With no path to it, a reference this high says little of how firmly the crystal is polar, and no depth is given for the polar well.", "A far one, in space group P-1, lies 398 meV per atom above the crystal. It gives no polarisation, since its moments aren't the crystal's.", "A far one, in space group C2/m, lies 434 meV per atom above the crystal. It gives no polarisation, since it came out with no gap, or one under 0.15 eV, which in a magnet may be a failing of the calculation.", "The remaining notes are on the crystal's structure and ground state.", "The lowest calculated mixture of competing phases rests on the fitted energy of Mo, with which that metal's compounds are usually off by 0.1 eV for each of its atoms, and seldom by over 0.3. Alloys and other metal-rich compounds of Mo are left out in r²SCAN+U, and one of them might lower the mixture."]}, "run_times": {"this_property": ["Our DFT code, r²SCAN+U relaxation, 8 runs (10 atoms, spin-polarised): from 6 s (196 k-points, 2 steps) to 87 s (392 k-points, 8 steps) on 16 vCPUs, summing to 4.3 min.", "Our DFT code, r²SCAN+U relaxation (10 atoms, 108 k-points, spin-polarised, 8 steps): 31 s on 4 vCPUs (Intel Xeon).", "Our DFT code, r²SCAN+U single point, 2 runs (10 atoms, 7×7×7 k-mesh, spin-polarised): 25 to 50 s each on 4 vCPUs (Intel Xeon).", "Our DFT code, r²SCAN+U single point with band energies, 8 runs (10 atoms, spin-polarised): from 11 s (392 k-points, bands at 30 k-points) to 47 s (392 k-points, bands at 586 k-points) on 16 vCPUs, summing to 3.5 min.", "Our DFT code, r²SCAN+U single point with band energies (10 atoms, 7×7×7 k-mesh, bands at 26 k-points, spin-polarised): 31 s on 4 vCPUs (Intel Xeon).", "The learned potential PET-OMat, screening of polarisation-switching paths (10 atoms, 5 paths): 32 s on 4 vCPUs (AMD EPYC).", "Together these used 2.3 vCPU-hours."]}}